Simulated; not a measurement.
{"title": "Ligand exchange on a hydrogen-ended face, on Si(100)-(2×1), with one H on each dimer atom: SiH₃(NMe₂) binds at Si–H and loses NMe₂ as HNMe₂", "sort": "ligand exchange on a hydrogen-ended face", "process": "Steps of this sort occur in a precursor's half-cycle of atomic layer deposition. These molecules and this surface are one of many combinations that were calculated for comparison, and need not be a working process.", "equation": "Si–H* + SiH₃(NMe₂) → Si–SiH₃* + HNMe₂", "notation": "A star marks what is bound to the surface. NMe₂ is dimethylamido.", "surface": "Si(100)-(2×1), with one H on each dimer atom", "molecules": ["SiH₃(NMe₂), (dimethylamino)silane", "HNMe₂, dimethylamine"], "series": [{"series": "on several surfaces: SiH₃(NMe₂) binds at X–H and loses NMe₂ as HNMe₂", "what_changes": "the surface", "here": "Si(100)-(2×1), with one H on each dimer atom"}, {"series": "on Si(100)-(2×1), with one H on each dimer atom: SiH₃L binds at Si–H and loses L as HL", "what_changes": "the ligand L", "here": "NMe₂"}, {"series": "on Si(100)-(2×1), with one H on each dimer atom: a precursor of Si binds at Si–H and loses NMe₂ as HNMe₂", "what_changes": "the rest of the precursor", "here": "SiH₃(NMe₂)"}], "method": {"slab": "The slab was cut from the bulk crystal, with 7 atomic layers and an H-capped back. The lowest 2 layers and their H are held. The cell has r²SCAN+rVV10's own lattice constants. This is the flat monohydride, whereas a wafer that was last cleaned in HF is rougher and richer in H. For this record DFT relaxed all but the 32 held atoms of the slab's 80 (Si₅₆H₂₄), in a periodic cell of 10.87 by 10.87 Å at 90° (1.18 nm²) that is 27.5 Å high. Any DFT that went into making the slab beforehand, as for its lattice constants, was done in our DFT code, another plane-wave PAW code.", "dft": "Plane-wave PAW DFT in VASP 6.6.1, with a cutoff of 500 eV, a 2×2 mesh of k-points shifted from Γ by 0.5 and 0.5 of a step, Gaussian smearing of 0.01 eV and a dipole correction. Each gas is one molecule in a box, at the same cutoff. The PAW datasets are VASP's C_GW_new, H_GW, N_GW_new and Si, whose projectors are applied in real space on slabs. Structures were converged on r²SCAN+rVV10's own forces, to 0.03 eV/Å unless a doubt says otherwise, by our optimiser, in which a learned potential only chooses the next point. Each energy is then a single point from a fresh start, with its total moment held at a whole number. Where a closed shell on a slab had orbitals that polarise easily, or a narrow gap, a start with opposed moments was tried too, and a triplet if that won, if the gap was narrow or, in r²SCAN+rVV10, if one atom had filled and empty levels close together. A molecule with a small gap was tried at other total moments. Other methods began from r²SCAN+rVV10's moments, and on a slab kept an open shell's total. The lowest state is given, and that search can miss a lower one. The values in HSE06-D3(BJ), rev-vdW-DF2 and RPBE are such single points on r²SCAN+rVV10's structures, and not those methods' own minima or saddles. RPBE has no dispersion term, so can put a state that dispersion binds, as it does a large adsorbed molecule, far too high. Short launches in RPBE start each run, seed its spins, and print the charges of r²SCAN+rVV10's orbitals, which they then hold still. Their energies and forces, of which VASP can warn, aren't used.", "search": "Paths were searched with the potential PET-MAD (PET-MAD-S 1.6, learned from r²SCAN without spin), with D3(BJ) added. From 1 choice of reacting atoms it relaxed 221 poses with the bonds half made, tried to climb from 32 of them to saddles, and drove the bonds from 20 other starts, and found 30 paths, repeats included. A second learned potential made 146 further searches for saddles and relaxed 200 poses of the adsorbed gas. The path that is given began as the second potential's proposal. 5 of the lowest paths were then tried in DFT. The record gives one that runs downhill from the gas if there is one, and otherwise the lowest, preferring those without side reactions. Each saddle has a negative curvature in DFT, and was followed down on both sides. A lower path, or another reaction altogether, may exist. Any barrier between the gas and the path's start wasn't searched for in DFT.", "clusters": "A value “on a cluster” is the slab's in HSE06-D3(BJ), plus the named method's less HSE06-D3(BJ)'s on C2H19NSi5, which is cut from each structure around the reacting atoms, with H on its 8 cut bonds. A gas is its own cluster. Those runs are PySCF's, all-electron and scalar-relativistic (X2C), with density fitting and no counterpoise correction. The functionals are in x2c-TZVPPall with added diffuse functions, and the VV10 and rVV10 terms are evaluated on densities that were converged without them. CCSD(T) is on restricted Hartree–Fock orbitals in x2c-TZVPPall, with a frozen core, and without the empty natural orbitals that MP2 and HSE06 hardly fill. MP2 adds those orbitals and the step to x2c-QZVPPall with diffuse functions, without extrapolating. Whatever the cluster leaves out, such as most of a molecule's binding by dispersion, stays the hybrid's. As a test of the cut, the change from r²SCAN+rVV10 to HSE06-D3(BJ) in the barrier differs by 0.02 eV between cluster and slab, or 3% of that value. In six other cases, ωB97M-V's values on a cluster lay a mean 0.07 eV (6%) from its values on the whole slab in our DFT code, mostly binding more, and 0.19 eV (25%) for one adsorption.", "zero_point_terms": "They are harmonic, from the vibrations of 19 atoms at and around the reacting bonds, with all the others held. Each is for r²SCAN+rVV10's own states, and needn't suit a method whose value is between others. DFT's are from central differences of 0.03 Å, which soften the turning of an X–H, so that a free H₂'s or HF's reads up to about 200i cm⁻¹. "}, "known_errors": ["This sort of step hasn't been checked against measurements. Where 17 of our saddles' energies from the gas were set against experiments, mostly for small molecules on silicon and metals, r²SCAN+rVV10 was off by 0.38 eV on average (70% of their mean size), and too low in 16. On the same structures the error was 0.30 eV (55%) in rev-vdW-DF2, 0.28 eV (51%) in RPBE. These checks, and any counts of repeated searches, are from calculations in our DFT code, another code. On our DFT code's structures for 81 cases, VASP's barriers and energies differed from that code's by a mean 0.016 eV in r²SCAN+rVV10 (1.4% of their mean size), by 0.009 eV or less in HSE06-D3(BJ) and RPBE (under 1%), and by 0.031 eV in rev-vdW-DF2 (3%). In the 38 quickest of 64 cases that were repeated whole, r²SCAN+rVV10's values differed by a median 0.013 eV (1%). But three of those searches ended with another path or site, and had values up to fourfold, or 1.5 eV, apart.", "In 97 random steps of this kind, searched with one potential, a second search with twice the tries found a path more than 0.1 eV lower, or one with no barrier, in 16, where barriers averaged 0.9 eV. Three slower ones hadn't ended, and neither search can find a mechanism that wasn't among its routes.", "In our DFT code, a finer k-mesh moved barriers and reaction energies by under 0.01 eV on average (under 1%), and by 0.17 eV at most.", "Energies are electronic ones, extrapolated to no smearing, with no zero-point, thermal or entropy terms and no spin–orbit coupling. They hold for this slab and coverage, and the slab's size wasn't varied for this case."], "reacting_bonds": {"site_and_mechanism": "at a SiH bonded to three Si, with that group's own hydrogen", "bonds_to_form": ["H79–N86", "Si81–Si55"], "bonds_to_break": ["Si55–H79"], "bonds_free_to_break_or_stay": ["Si81–N86"]}, "outcome": "One saddle was found on the path.", "values": [{"quantity": "barrier", "definition": "The energy of the saddle less that of the adsorbed complex. The path itself starts 0.05 eV above the latter, and no barrier between those two was calculated.", "eV": {"r²SCAN+rVV10": 0.91, "CCSD(T) on a cluster": 1.03, "HSE06-D3(BJ)": 0.83, "rev-vdW-DF2": 0.83, "RPBE": 0.89, "ωB97M-V on a cluster": 1.03}, "agreement": "The slab's 3 methods with dispersion span 0.08 eV, or 9% of r²SCAN+rVV10's value.", "zero_point_term_to_add_eV": {"r²SCAN+rVV10": 0.11}}, {"quantity": "saddle's energy from the gas", "definition": "The energy of the saddle less that of the reactants apart. It's negative where the saddle lies below the gas's level.", "eV": {"r²SCAN+rVV10": 0.54, "CCSD(T) on a cluster": 0.57, "HSE06-D3(BJ)": 0.34, "rev-vdW-DF2": 0.44, "RPBE": 1.15, "ωB97M-V on a cluster": 0.57}, "agreement": "The slab's 3 methods with dispersion agree on the sign, and span 0.20 eV, or 37% of r²SCAN+rVV10's value. RPBE, without dispersion, has the same sign as r²SCAN+rVV10.", "zero_point_term_to_add_eV": {"r²SCAN+rVV10": 0.13}}, {"quantity": "reverse barrier", "definition": "The energy of the saddle less that of the path's end.", "eV": {"r²SCAN+rVV10": 0.73, "CCSD(T) on a cluster": 0.78, "HSE06-D3(BJ)": 0.72, "rev-vdW-DF2": 0.67, "RPBE": 0.86, "ωB97M-V on a cluster": 0.75}, "agreement": "The slab's 3 methods with dispersion span 0.06 eV, or 8% of r²SCAN+rVV10's value.", "zero_point_term_to_add_eV": {"r²SCAN+rVV10": 0.03}}, {"quantity": "largest rise", "definition": "Each method's own largest rise from one state to a later one, between the reactants and the products, among the states that it calculated. In r²SCAN+rVV10 it's from the adsorbed complex to the saddle.", "eV": {"r²SCAN+rVV10": 0.91, "CCSD(T) on a cluster": 1.03, "HSE06-D3(BJ)": 0.83, "rev-vdW-DF2": 0.83, "RPBE": 1.15, "ωB97M-V on a cluster": 1.03}, "agreement": "The slab's 3 methods with dispersion span 0.08 eV, or 9% of r²SCAN+rVV10's value.", "zero_point_term_to_add_eV": {"r²SCAN+rVV10": 0.11}}, {"quantity": "adsorption energy", "definition": "The energy of the adsorbed complex less that of the reactants apart. It's negative where the gas binds, before it reacts. Only places near the reacting sites were searched.", "eV": {"r²SCAN+rVV10": -0.37, "CCSD(T) on a cluster": -0.46, "HSE06-D3(BJ)": -0.49, "rev-vdW-DF2": -0.39, "RPBE": 0.26, "ωB97M-V on a cluster": -0.46}, "agreement": "The slab's 3 methods with dispersion agree on the sign, and span 0.12 eV, or 32% of r²SCAN+rVV10's value. RPBE, without dispersion, has the opposite sign to r²SCAN+rVV10.", "zero_point_term_to_add_eV": {"r²SCAN+rVV10": 0.02}}, {"quantity": "reaction energy", "definition": "The energy of the products apart less that of the reactants apart. It's negative where the step releases energy. The surface after was relaxed from this path's end, and may not be in its lowest form.", "eV": {"r²SCAN+rVV10": 0.09, "CCSD(T) on a cluster": 0.09, "HSE06-D3(BJ)": -0.09, "rev-vdW-DF2": 0.04, "RPBE": 0.09, "ωB97M-V on a cluster": 0.11}, "agreement": "The slab's 3 methods with dispersion disagree on the sign, and span 0.18 eV. RPBE, without dispersion, has the same sign as r²SCAN+rVV10.", "zero_point_term_to_add_eV": {"r²SCAN+rVV10": 0.07}}, {"quantity": "reaction energy before anything leaves", "definition": "The energy of the path's end less that of the reactants apart.", "eV": {"r²SCAN+rVV10": -0.18, "CCSD(T) on a cluster": -0.21, "HSE06-D3(BJ)": -0.38, "rev-vdW-DF2": -0.23, "RPBE": 0.29, "ωB97M-V on a cluster": -0.19}, "agreement": "The slab's 3 methods with dispersion agree on the sign, and span 0.20 eV, or 111% of r²SCAN+rVV10's value. RPBE, without dispersion, has the opposite sign to r²SCAN+rVV10.", "zero_point_term_to_add_eV": {"r²SCAN+rVV10": 0.1}}, {"quantity": "desorption energy of what leaves", "definition": "The energy of the products apart less that of the path's end. It includes the surface's relaxation afterwards, and no barrier to it was searched for.", "eV": {"r²SCAN+rVV10": 0.27, "CCSD(T) on a cluster": 0.29, "HSE06-D3(BJ)": 0.29, "rev-vdW-DF2": 0.27, "RPBE": -0.2, "ωB97M-V on a cluster": 0.3}, "agreement": "The slab's 3 methods with dispersion agree on the sign, and span 0.02 eV, or 7% of r²SCAN+rVV10's value. RPBE, without dispersion, has the opposite sign to r²SCAN+rVV10.", "zero_point_term_to_add_eV": {"r²SCAN+rVV10": -0.04}}], "rate_constants": {"about": "log₁₀ of rates in s⁻¹ over one saddle at one site, by harmonic transition-state theory. Each takes its method's energies, and r²SCAN+rVV10's quantum vibrations of the atoms that the zero-point terms cover, with those under 50 cm⁻¹ raised to that. The spread is that of the methods with dispersion. It isn't the whole error, since tunnelling, other paths, anharmonic motion and the other atoms' entropy are left out. None is given where a barrier is too low for the theory, or from a molecule that the method binds by under 3kT. They haven't been checked against measurements, and aren't rates of growth or etching.", "tables": [{"of": "From the gas over the saddle. It's for a free site and an ideal gas at 1 Torr, and holds while adsorbed molecules mostly desorb again. None is given where they would mostly fill the site.", "rates": [{"celsius": 100, "log10_per_second": {"r²SCAN+rVV10": -9.1, "CCSD(T) on a cluster": -9.5, "HSE06-D3(BJ)": -6.3, "rev-vdW-DF2": -7.7, "RPBE": -17.3, "ωB97M-V on a cluster": -9.4}, "spread_in_decades": 3.2}, {"celsius": 200, "log10_per_second": {"r²SCAN+rVV10": -7.1, "CCSD(T) on a cluster": -7.3, "HSE06-D3(BJ)": -4.9, "rev-vdW-DF2": -6.0, "RPBE": -13.5, "ωB97M-V on a cluster": -7.3}, "spread_in_decades": 2.4}, {"celsius": 300, "log10_per_second": {"r²SCAN+rVV10": -5.7, "CCSD(T) on a cluster": -6.0, "HSE06-D3(BJ)": -3.9, "rev-vdW-DF2": -4.8, "RPBE": -11.0, "ωB97M-V on a cluster": -5.9}, "spread_in_decades": 2.1}, {"celsius": 400, "log10_per_second": {"r²SCAN+rVV10": -4.8, "CCSD(T) on a cluster": -5.0, "HSE06-D3(BJ)": -3.2, "rev-vdW-DF2": -4.0, "RPBE": -9.3, "ωB97M-V on a cluster": -4.9}, "spread_in_decades": 1.8}]}, {"of": "From the adsorbed complex over the saddle. The molecule can desorb instead, so this doesn't rank gases by how readily they react.", "rates": [{"celsius": 100, "log10_per_second": {"r²SCAN+rVV10": -2.0, "CCSD(T) on a cluster": -3.6, "HSE06-D3(BJ)": -0.9, "rev-vdW-DF2": -0.9, "RPBE": null, "ωB97M-V on a cluster": -3.6}, "spread_in_decades": 2.7}, {"celsius": 200, "log10_per_second": {"r²SCAN+rVV10": 0.9, "CCSD(T) on a cluster": -0.4, "HSE06-D3(BJ)": 1.8, "rev-vdW-DF2": 1.7, "RPBE": null, "ωB97M-V on a cluster": -0.4}, "spread_in_decades": 2.2}, {"celsius": 300, "log10_per_second": {"r²SCAN+rVV10": 2.8, "CCSD(T) on a cluster": 1.7, "HSE06-D3(BJ)": 3.5, "rev-vdW-DF2": 3.5, "RPBE": null, "ωB97M-V on a cluster": 1.7}, "spread_in_decades": 1.8}, {"celsius": 400, "log10_per_second": {"r²SCAN+rVV10": 4.1, "CCSD(T) on a cluster": 3.2, "HSE06-D3(BJ)": 4.7, "rev-vdW-DF2": 4.7, "RPBE": null, "ωB97M-V on a cluster": 3.2}, "spread_in_decades": 1.5}]}, {"of": "Backwards from the path's end over the saddle. The molecule can desorb instead, so this doesn't rank gases by how readily they react.", "rates": [{"celsius": 100, "log10_per_second": {"r²SCAN+rVV10": 1.1, "CCSD(T) on a cluster": 0.5, "HSE06-D3(BJ)": 1.2, "rev-vdW-DF2": 1.9, "RPBE": null, "ωB97M-V on a cluster": 0.8}, "spread_in_decades": 1.4}, {"celsius": 200, "log10_per_second": {"r²SCAN+rVV10": 3.2, "CCSD(T) on a cluster": 2.7, "HSE06-D3(BJ)": 3.3, "rev-vdW-DF2": 3.9, "RPBE": null, "ωB97M-V on a cluster": 2.9}, "spread_in_decades": 1.2}, {"celsius": 300, "log10_per_second": {"r²SCAN+rVV10": 4.6, "CCSD(T) on a cluster": 4.1, "HSE06-D3(BJ)": 4.6, "rev-vdW-DF2": 5.1, "RPBE": null, "ωB97M-V on a cluster": 4.4}, "spread_in_decades": 1.0}, {"celsius": 400, "log10_per_second": {"r²SCAN+rVV10": 5.5, "CCSD(T) on a cluster": 5.2, "HSE06-D3(BJ)": 5.6, "rev-vdW-DF2": 6.0, "RPBE": null, "ωB97M-V on a cluster": 5.3}, "spread_in_decades": 0.8}]}]}, "notes": ["Where two minima follow each other on the path, the saddle between them wasn't located. They can differ in conformation or in bonding.", "A separate search over sites and conformers found no product of this equation alone that lies more than 0.05 eV below this path's.", "HSE06-D3(BJ)'s exact exchange is on VASP's coarser grid (PRECFOCK = Fast). "], "states": {"about": "All of these are r²SCAN+rVV10's, unless a key names another method. An atom's number is its place in the cell, and a bonded neighbour is any atom within about 1.3 times the sum of the covalent radii, which at a saddle can be a mere contact. Energies count from the surface before the step, with any arriving gas far away. An imaginary wavenumber is from DFT's curvature along a direction that the optimiser's model gave, so its size is roughly a lower limit. Stiff vibrations are the harmonic ones above 1300 cm⁻¹, of the atoms around the reacting bonds alone. A slab's gap and edges are those of the whole thin slab at its k-points, surface states and underside included, so they aren't the material's own. Those points omit Γ, so they can overstate even the slab's gap, and serve only to compare states. Where a molecule has no bound empty level, its LUMO is a state of its box. The dipole is the whole cell's, and is positive where its positive end is on top. Bader's charges are left out where their basins were doubtful, and on a slab with covalent bonds between like atoms, where their signs can mislead. Hirshfeld's are on another scale, and are usually several times smaller. ", "in_order": [{"state": "the surface before the step", "is": "a minimum", "lengths_Å": {"Si55–H79": 1.49}, "stiff_vibrations_per_cm": [2153, 2159], "bonded_neighbours_Å": {"Si55": "H79 1.49, Si47 2.35, Si42 2.36, Si54 2.41", "H79": "Si55 1.49"}, "hirshfeld_charges_e": {"Si55": 0.07, "H79": -0.07}, "gap_eV": {"r²SCAN+rVV10": 1.69, "HSE06-D3(BJ)": 2.12}, "band_edges_from_the_vacuum_eV": {"r²SCAN+rVV10": {"highest_filled": -5.25, "lowest_empty": -3.56}, "HSE06-D3(BJ)": {"highest_filled": -5.5, "lowest_empty": -3.38}}, "dipole_e_Å": 0.04}, {"state": "the arriving gas", "is": "a molecule of SiC₂H₉N", "lengths_Å": {"Si81–N86": 1.72}, "bonded_neighbours_Å": {"Si81": "H82 1.48, H83 1.48, H84 1.49, N86 1.72", "N86": "C85 1.45, C87 1.45, Si81 1.72"}, "hirshfeld_charges_e": {"Si81": 0.34, "N86": -0.18}, "homo_lumo_gap_eV": {"r²SCAN+rVV10": 5.1, "HSE06-D3(BJ)": 5.5}}, {"state": "the adsorbed complex", "is": "a minimum off the path, the lowest that was found with the gas whole, which may lie at another site", "energy_eV": -0.37, "lengths_Å": {"Si81–N86": 1.71, "Si81–H75": 2.88, "Si81–H74": 3.1}, "bonded_neighbours_Å": {"H74": "Si50 1.49", "H75": "Si51 1.49", "Si81": "H82 1.48, H84 1.48, H83 1.50, N86 1.71", "N86": "C87 1.45, C85 1.45, Si81 1.71"}, "hirshfeld_charges_e": {"H74": -0.07, "H75": -0.07, "Si81": 0.32, "N86": -0.18}, "gap_eV": {"r²SCAN+rVV10": 1.69, "HSE06-D3(BJ)": 2.12}, "dipole_e_Å": 0.15}, {"state": "the path's start", "is": "a minimum", "energy_eV": -0.32, "lengths_Å": {"H79–N86": 2.41, "Si81–Si55": 4.26, "Si55–H79": 1.49, "Si81–N86": 1.71}}, {"state": "the saddle", "is": "a saddle", "energy_eV": 0.54, "lengths_Å": {"H79–N86": 1.07, "Si81–Si55": 3.21, "Si55–H79": 2.26, "Si81–N86": 1.86}, "angles_deg": {"Si55–H79–N86": 146, "Si81–N86–H79": 97, "H79–Si55–Si81": 45, "N86–Si81–Si55": 73}, "bonded_neighbours_Å": {"Si55": "Si42 2.36, Si47 2.37, Si54 2.42", "H79": "N86 1.07", "Si81": "H83 1.47, H82 1.47, H84 1.49, N86 1.86", "N86": "H79 1.07, C85 1.48, C87 1.48, Si81 1.86"}, "hirshfeld_charges_e": {"Si55": -0.1, "H79": 0.07, "Si81": 0.34, "N86": -0.05}, "gap_eV": {"r²SCAN+rVV10": 1.57, "HSE06-D3(BJ)": 1.98}, "dipole_e_Å": 0.95}, {"state": "intermediate 1", "is": "a minimum", "energy_eV": -0.12, "lengths_Å": {"H79–N86": 1.02, "Si81–Si55": 2.36, "Si55–H79": 3.43, "Si81–N86": 2.36}}, {"state": "the path's end", "is": "a minimum", "energy_eV": -0.18, "lengths_Å": {"H79–N86": 1.01, "Si81–Si55": 2.34, "Si55–H79": 5.01, "Si81–N86": 3.46}, "bonded_neighbours_Å": {"Si55": "Si81 2.34, Si47 2.36, Si42 2.36, Si54 2.41", "H79": "N86 1.01", "Si81": "H83 1.48, H84 1.48, H82 1.49, Si55 2.34", "N86": "H79 1.01, C85 1.45, C87 1.45"}, "hirshfeld_charges_e": {"Si55": 0.01, "H79": 0.08, "Si81": 0.2, "N86": -0.15}, "gap_eV": {"r²SCAN+rVV10": 1.7, "HSE06-D3(BJ)": 2.13}, "dipole_e_Å": 0.12}, {"state": "the surface after the step", "is": "a minimum", "lengths_Å": {"Si81–Si55": 2.33}, "stiff_vibrations_per_cm": [2151, 2193, 2206, 2208], "bonded_neighbours_Å": {"Si55": "Si81 2.33, Si47 2.36, Si42 2.36, Si54 2.41", "Si81": "H84 1.49, H82 1.49, H83 1.49, Si55 2.33"}, "hirshfeld_charges_e": {"Si55": 0.01, "Si81": 0.2}, "gap_eV": {"r²SCAN+rVV10": 1.7, "HSE06-D3(BJ)": 2.13}, "band_edges_from_the_vacuum_eV": {"r²SCAN+rVV10": {"highest_filled": -5.27, "lowest_empty": -3.56}, "HSE06-D3(BJ)": {"highest_filled": -5.52, "lowest_empty": -3.39}}, "dipole_e_Å": 0.04}, {"state": "the leaving gas", "is": "a molecule of C₂H₇N", "lengths_Å": {"H79–N86": 1.01}, "bonded_neighbours_Å": {"H79": "N86 1.01", "N86": "H79 1.01, C85 1.45, C87 1.45"}, "hirshfeld_charges_e": {"H79": 0.1, "N86": -0.17}, "homo_lumo_gap_eV": {"r²SCAN+rVV10": 5.13, "HSE06-D3(BJ)": 5.61}}]}, "structures": {"about": "Positions in Å of the reacting groups and the atoms that hold them, with the vacuum along +z. The slab is periodic in its plane, so two bonded atoms may be printed a cell apart. The minima and saddles are r²SCAN+rVV10's.", "the path's start": "Si42 6.87 9.43 13.72; Si47 9.59 12.15 13.72; Si54 10.37 8.65 14.93; Si55 8.67 10.35 14.93; H79 8.32 10.71 16.33; Si81 8.83 11.10 19.11; H82 10.13 11.25 18.41; H83 8.42 9.67 19.16; H84 9.05 11.56 20.52; C85 6.29 11.47 18.00; N86 7.62 11.97 18.27; C87 7.90 13.25 17.66; H88 6.11 11.37 16.92; H89 5.52 12.15 18.41; H90 6.15 10.49 18.46; H91 7.82 13.20 16.56; H92 7.20 14.02 18.01; H93 8.91 13.58 17.91", "the saddle": "Si42 6.92 9.47 13.72; Si47 9.56 12.10 13.72; Si54 10.30 8.72 14.94; Si55 8.59 10.43 15.09; H79 7.60 11.65 16.70; Si81 8.93 10.72 18.26; H82 10.24 11.09 17.69; H83 8.49 9.33 18.13; H84 8.93 11.09 19.71; C85 6.27 11.55 18.31; N86 7.59 11.90 17.74; C87 7.97 13.32 17.92; H88 5.53 12.26 17.94; H89 6.32 11.60 19.40; H90 6.01 10.54 17.99; H91 7.16 13.96 17.54; H92 8.15 13.53 18.98; H93 8.88 13.52 17.34", "the path's end": "Si42 6.88 9.44 13.71; Si47 9.59 12.15 13.74; Si54 10.37 8.66 14.92; Si55 8.66 10.36 14.96; H79 7.36 14.64 17.22; Si81 8.00 10.62 17.19; H82 7.84 9.22 17.69; H83 6.69 11.29 17.29; H84 9.02 11.30 18.02; C85 7.02 13.68 18.97; N86 7.86 14.01 17.83; C87 9.10 14.65 18.26; H88 6.84 14.53 19.65; H89 7.51 12.89 19.56; H90 6.06 13.29 18.63; H91 8.95 15.51 18.93; H92 9.72 13.92 18.79; H93 9.66 14.99 17.39"}, "run_times": ["search for the step's paths with the learned potential PET-MAD and D3(BJ) (93 atoms): 1,514 s on 16 vCPUs (Intel Xeon).", "first guesses at the step's saddles with the learned potential PET-MAD and D3(BJ) (93 atoms): 290 s on 16 vCPUs (AMD EPYC).", "searches for saddles and their ends with a learned potential, and not DFT, 3 runs (93 atoms): 22 to 245 s each on one shared H100.", "relaxations with a learned potential, and not DFT, 2 runs (83 to 93 atoms): 11 to 32 s each on one shared H100.", "checks of the proposed structures with the learned potential PET-MAD and D3(BJ), 2 runs (93 atoms): 39 to 182 s each on 8 vCPUs (AMD EPYC).", "search for the lowest product with the learned potential PET-MAD and D3(BJ) (93 atoms): 198 s on 16 vCPUs (AMD EPYC).", "single points of a molecule or a capped cluster in HSE06-D3(BJ), ωB97M-V, r²SCAN+rVV10, in a triple-zeta basis, in PySCF, 7 runs (10 to 27 atoms): 25 to 185 s each on 8 vCPUs (AMD EPYC, Intel Xeon).", "CCSD(T) of a molecule or a capped cluster in a triple-zeta basis, with MP2 in a quadruple-zeta one, in PySCF, 4 runs (10 to 17 atoms): 18 to 100 s each on 8 vCPUs (AMD EPYC, Intel Xeon).", "CCSD(T) of a molecule or a capped cluster in a triple-zeta basis, with MP2 in a quadruple-zeta one, in PySCF, 3 runs (27 atoms): 548 to 1,287 s each on 16 vCPUs (AMD EPYC, Intel Xeon)."]}